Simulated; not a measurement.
{"formula": "Y3NiZn3Ge2", "space_group": "P-62m", "property": "optical response and colour of a metal", "method": {"name": "r²SCAN", "program": "dft", "known_error": "In our tests on 21 metals, its reflectance near 633 nm missed the measured one by 4 percentage points in the median, but by 19 to 28 in copper, TiN and AuAl₂, and in an earlier test by 38 in VN."}, "notes": ["The spectrum is that of independent particles, without local fields or spin–orbit coupling. The free electrons' damping isn't calculated, but taken as 0.1 eV. The transitions between bands are smeared by 0.1 eV, and their lifetimes, which would smooth peaks and dips, are left out.", "A reflectance is a flat surface's at normal incidence, and the colour is that of its mirror reflection in daylight. They and ε are means over polarisations. The film is free-standing and has that mean ε, and the sunlight is AM1.5G. The sphere is far smaller than the wavelength, and a value for a range is a mean over photon energy. The dip is the lowest clear local minimum from 390 to 750 nm, and its place is only rough.", "The lowest plasmon is taken as the first energy at which ε₁ rises through zero with an ε₂ under 2, or under 5 if that zero is sharp. The strongest peak of energy loss can lie far higher. Over 8 eV ε₁ often grazes zero, so the plasmon can be many eV wide, and another zero could have counted. Its energy hasn't been tested against measurement."], "values": {"unscreened_plasma_energy_of_free_electrons_eV": 2.75, "polarisation_of_plasmon_and_onset": "none, as they are those of the mean ε", "lowest_plasmon_eV": 14.62, "interband_onset_eV": null, "reflectance_percent": {"450 nm": 47, "550 nm": 54, "633 nm": 49, "650 nm": 49}, "permittivity_at_633_nm": {"ε1": 9.2, "ε2": 18}, "dip_in_reflectance": {"wavelength_nm": 420, "reflectance_percent": 43}, "interband_ε2": {"0.5 eV": 23, "0.75 eV": 26, "1 eV": 26, "1.25 eV": 23, "1.5 eV": 22, "2 eV": 19, "3 eV": 13, "5 eV": 8.1}, "colour_CIELAB": {"L*": 77, "a*": -2, "b*": 5, "C*": 5}, "sunlight_absorbed_by_an_opaque_piece_percent": 49, "daylight_through_a_10_nm_film_percent": 21, "width_of_hyperbolic_range_eV": 0.0, "absorption_of_a_small_sphere_in_water_um2_per_um3": {"400 to 700 nm": 13, "700 to 1350 nm": 4.6}, "mean_interband_ε2_from_800_to_2500_nm": 24}, "structure": {"cell": {"a": 6.829, "c": 4.211}, "sites": [["Y", "3f", 0.403, 0, 0], ["Ni", "1a", 0, 0, 0], ["Zn", "3g", 0.7729, 0, 0.5], ["Ge", "2d", "1/3", "2/3", 0.5]], "relaxed_in": "r²SCAN", "starting_structure": "a calculated one, made by putting other elements into a structure from the Materials Project or the Crystallography Open Database and relaxing it with the learned potential PET-OMat"}, "ground_state": {"method": "r²SCAN", "program": "dft", "energy_above_hull_meV_per_atom": 0, "magnetic_order": "none"}, "notes_on_the_results": {"notes": ["The free electrons' plasma energy is 2.75 eV (2.7 across c and 2.8 along c). The mean ε₁ first rises through zero at 0.45 eV, but with an ε₂ of 31 that is too damped to count as a plasmon. The lowest zero that is sharp, or has little loss, is the plasmon at 14.62 eV.", "Up to 8 eV, the mean ε₂ of the transitions between bands has local peaks of 26 at 0.8 eV, 24 at 2.2 eV and 18 at 3.3 eV. It is already over 1 at 0.3 eV, the lowest energy that is looked at, so no onset is given. A clear window, in which it stays under 1 just above the plasmon, is looked for only where the plasmon lies under 5 eV.", "At 633 nm, by axis, ε is 14 + 20i across c and −0.38 + 15i along c.", "The absorption of a small sphere of it in water has no strong, clear peak between 0.5 and 5 eV, but rises to 63 μm² per μm³ by 5 eV. The sphere's plasmon needs ε₁ near −3.5 and a small ε₂.", "From 3.72 eV to 4.52 eV, ε₁ is negative for one polarisation and positive for another, and that is the widest of several such stretches. But to count as hyperbolic it has to be larger in size than ε₂ in both, and no such range is 0.05 eV wide. Within that stretch it comes nearest at 4.16 eV, where ε is −4.8 + 11i across c and 4.3 + 10i along c."]}, "run_times": {"this_property": ["r²SCAN single point with independent-particle optics (9 atoms, 490 k-points, 128 bands, k·p interpolation between the k-points): 97 s on 4 vCPUs (AMD EPYC)."]}}